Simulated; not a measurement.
{"formula": "Nb4MoRu3", "space_group": "Pmmm", "property": "Mössbauer parameters", "of": {"nucleus": "99Ru"}, "method": {"name": "r²SCAN", "program": "dft", "known_error": "In our tests its isomer shifts missed 11 measured ones by 0.06 mm/s on average, of a range of 1.9."}, "notes": ["The parameters are for atoms at rest. Velocities are for the γ ray of 89.4 keV. The coupling is eQVzz, for the excited level's tabulated quadrupole moment Q of +231 mb (Stone, IAEA, INDC(NDS)-0833, 2021). A site's number counts its element's sites in the structure's order.", "The hyperfine field rests on the calculated magnetic order, leaves out its orbital and dipolar parts, which can be as large, and isn't given as a value. In our tests on two oxides, with parallel spins, it was 0.9 and 2.9 times the measured one.", "The isomer shift is against Ru metal, from the density at the nucleus by a straight line that is fitted to the measured shifts of 11 sites. Four of those are complex ions, which we calculated in salts of our own choice. We haven't compared this nucleus's calculated couplings with measured ones.", "The gradients are those of the magnetic state, whose order, uneven filling of the orbitals or slight distortion can give a site a gradient or an asymmetry that the structure's symmetry forbids."], "caution": "The crystal's structure or ground state is in some doubt; see the notes after the results.", "values": {"sites": {"Ru1": {"isomer_shift_mm_per_s": 0.0, "quadrupole_coupling_mm_per_s": 0.11, "Vzz_1e21_V_per_m2": 1.37, "asymmetry": 0.0, "Vzz_axis": "along a", "contact_hyperfine_field_T": null}, "Ru2": {"isomer_shift_mm_per_s": 0.04, "quadrupole_coupling_mm_per_s": 0.35, "Vzz_1e21_V_per_m2": 4.56, "asymmetry": 0.11, "Vzz_axis": "along a", "contact_hyperfine_field_T": null}}, "mean_isomer_shift_mm_per_s": 0.02}, "structure": {"cell": {"a": 3.209, "b": 4.469, "c": 8.919}, "sites": [["Nb", "1a", 0, 0, 0], ["Nb", "1c", 0, 0, 0.5], ["Nb", "2r", 0, 0.5, 0.246], ["Mo", "1f", 0.5, 0.5, 0], ["Ru", "1h", 0.5, 0.5, 0.5], ["Ru", "2s", 0.5, 0, 0.2574]], "relaxed_in": "r²SCAN", "starting_structure": "a calculated one from the Alexandria database"}, "ground_state": {"method": "r²SCAN", "program": "dft", "energy_above_hull_meV_per_atom": 37, "magnetic_order": "ferromagnetic", "kind_of_order_is_decided_in_this_method": false}, "notes_on_the_results": {"notes": ["At Ru1 the calculation gives a contact hyperfine field of +0.6 T, counted as positive along the crystal's net spin moment.", "At Ru2 the calculation gives a contact hyperfine field of −0.4 T, counted as positive along the crystal's net spin moment.", "By Löwdin's projections, Ru1's d orbitals hold 7.30 electrons, and dxy + dx²−y² − (dxz + dyz)/2 − dz² is −0.04, with z along the axis of Vzz; Ru2's d orbitals hold 7.29 electrons, and dxy + dx²−y² − (dxz + dyz)/2 − dz² is +0.01, with z along the axis of Vzz. These counts move charge from anions to cations, so they compare only between sites with like neighbours, and to about 0.03 electron. A positive imbalance makes Vzz more positive, but uneven p orbitals, which aren't counted, often outweigh it.", "The remaining notes are on the crystal's structure and ground state.", "The magnetic order is undecided, since the lowest states are too close to rank with confidence. DFT often gives a metal weak moments that the real one lacks, so this one's may not be real."]}, "run_times": {"this_property": ["r²SCAN single point with electric field gradients, 2 runs (8 atoms, spin-polarised): 74 s (1,400 k-points) and 2.0 min (3,136 k-points) on 16 vCPUs (AMD EPYC).", "r²SCAN single point (8 atoms, 640 k-points, spin-polarised): 45 s on 16 vCPUs (AMD EPYC).", "Together these used 64 vCPU-minutes."]}}